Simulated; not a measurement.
{"formula": "Ni3Sn2S2", "space_group": "R-3m", "property": "Raman spectrum", "method": {"name": "harmonic modes at Γ, from force constants by perturbation theory in r²SCAN", "program": "The DFT code, with our own scripts for the modes and their symmetries", "known_error": "In our tests on 8 metals, half of 23 measured Raman lines were met within 2.1%, but three were 13 to 15% off."}, "notes": ["Only a few kinds of bond are examined in naming a mode's motion, so it may also stretch others.", "The lines' areas aren't calculated.", "The k-points can move a metal's low modes far: in our tests a denser mesh raised one by half in one metal, and made a large imaginary one real in another.", "The values leave out spin–orbit coupling."], "caution": "Some of these results are doubtful; see the notes after them.", "structure": {"cell": {"a": 5.503, "c": 13.048}, "sites": [["Ni", "9d", 0.5, 0, 0.5], ["Sn", "3a", 0, 0, 0], ["Sn", "3b", 0, 0, 0.5], ["S", "6c", 0, 0, 0.2794]], "relaxed_in": "r²SCAN", "starting_structure": "a measured one from the Crystallography Open Database"}, "values": {"lines_allowed_by_symmetry": 2, "strongest_line_cm-1": null, "strongest_line_percent_of_area": null, "strongest_line_efficiency_1e-9_per_cm_per_sr": null, "total_efficiency_1e-9_per_cm_per_sr": null, "lines": [{"frequency_cm-1": 285, "symmetry": "Eg", "kinetic_energy_and_motion": "S 100%; stretches Ni–S"}, {"frequency_cm-1": 373, "symmetry": "A1g", "kinetic_energy_and_motion": "S 100%; stretches Ni–S"}], "optical_modes_by_where_symmetry_allows_them": {"Raman": "A1g + Eg", "infrared": "4A2u + 5Eu", "neither Raman nor infrared": "A1u"}}, "ground_state": {"method": "r²SCAN", "program": "dft", "energy_above_hull_meV_per_atom": 1, "magnetic_order": "none"}, "notes_on_the_results": {"notes": ["In r²SCAN the crystal has no gap, so any laser would be in resonance.", "A separate calculation of its harmonic spectrum, by frozen waves, found no imaginary mode at its own wavevectors."]}, "run_times": {"this_property": ["r²SCAN DFPT Γ-point phonons with their ground state (7 atoms, 9×9×9 k-mesh): 11 min on 16 vCPUs (AMD EPYC)."]}}